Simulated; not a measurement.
{"series": "The ions of MoF3X, in the gas", "what_changes": "the ligand X", "about": "These values are gathered from the members' own records, and the series may have further members that aren't given here. A pair of members is compared in the methods that have both. The methods disagree on it if two put it in opposite orders, each by more than any stated margin, and it's otherwise too close to tell if one is within that margin. Signs are counted likewise. A percentage is null where the mean size is within the margin. Agreement between methods doesn't show that they're right.", "quantities": [{"quantity": "the vertical ionisation energy, in eV", "methods_and_checks": ["Single points in PySCF, in a triple-zeta basis with diffuse functions (quadruple zeta for CCSD(T)), on ωB97X-D3(BJ) structures, with a shared spin–orbit shift and, unless the value is vertical, zero-point energy. A member may never have been made. The check that follows covers only the members that are marked as within it. On 24 measured vertical ionisation energies of transition metals' compounds (d⁰ and d¹⁰ halides and oxides, metallocenes and two carbonyls), ωB97M-V is off by a mean of 0.22 eV (2.3%), which passes the limit of 5% that was set beforehand, as do its trends."], "members": [{"member": "MoHF3 (X = H)", "ωB97M-V": 9.94, "PBE0-D3(BJ)": 9.93, "r²SCAN-D4": 9.64, "B2GP-PLYP-D3(BJ)": 9.83, "CCSD(T)": 9.88}, {"member": "MoMeF3 (X = Me)", "ωB97M-V": 9.21, "PBE0-D3(BJ)": 9.16, "r²SCAN-D4": 8.85, "B2GP-PLYP-D3(BJ)": 9.1, "CCSD(T)": 9.16}, {"member": "MoF4 (X = F)", "note": "CCSD(T) is unsure, since its triples move it by 0.65 eV for this value.", "ωB97M-V": 10.12, "PBE0-D3(BJ)": 10.06, "r²SCAN-D4": 9.62, "B2GP-PLYP-D3(BJ)": 9.91, "CCSD(T)": 10.01}, {"member": "MoF3Cl (X = Cl)", "note": "CCSD(T) is unsure, since its triples move it by 0.62 eV for this value.", "ωB97M-V": 9.8, "PBE0-D3(BJ)": 9.69, "r²SCAN-D4": 9.3, "B2GP-PLYP-D3(BJ)": 9.51, "CCSD(T)": 9.62}, {"member": "MoF3(NH2) (X = NH2, amido)", "note": "In the reference determinant of B2GP-PLYP-D3(BJ), MoF3(NH2)⁺ at the neutral's structure is a mixture of spins (⟨S²⟩ is 1.11, against 0.75 for a pure doublet), which makes B2GP-PLYP-D3(BJ) less sure.", "ωB97M-V": 8.82, "PBE0-D3(BJ)": 8.73, "r²SCAN-D4": 8.36, "B2GP-PLYP-D3(BJ)": 8.91, "CCSD(T)": 8.64}], "agreement": {"margin": 0.05, "all methods": {"on_each_member's_sign": {"agree": 5, "disagree": 0}, "on_each_pair's_order": {"agree": 9, "disagree": 0, "too_close_to_tell": 1}}, "PBE0-D3(BJ) against ωB97M-V": {"on_each_member's_sign": {"agree": 5, "disagree": 0}, "on_each_pair's_order": {"agree": 10, "disagree": 0}, "mean_difference": -0.064, "mean_absolute_difference_as_percent_of_the_mean_size": 0.7, "mean_absolute_difference_in_changes_between_members_as_percent_of_their_mean_size": 7.2}, "r²SCAN-D4 against ωB97M-V": {"on_each_member's_sign": {"agree": 5, "disagree": 0}, "on_each_pair's_order": {"agree": 9, "disagree": 0, "too_close_to_tell": 1}, "mean_difference": -0.424, "mean_absolute_difference_as_percent_of_the_mean_size": 4.4, "mean_absolute_difference_in_changes_between_members_as_percent_of_their_mean_size": 16.2}, "B2GP-PLYP-D3(BJ) against ωB97M-V": {"on_each_member's_sign": {"agree": 5, "disagree": 0}, "on_each_pair's_order": {"agree": 10, "disagree": 0}, "mean_difference": -0.126, "mean_absolute_difference_as_percent_of_the_mean_size": 1.7, "mean_absolute_difference_in_changes_between_members_as_percent_of_their_mean_size": 25.8}, "CCSD(T) against ωB97M-V": {"on_each_member's_sign": {"agree": 5, "disagree": 0}, "on_each_pair's_order": {"agree": 10, "disagree": 0}, "mean_difference": -0.116, "mean_absolute_difference_as_percent_of_the_mean_size": 1.2, "mean_absolute_difference_in_changes_between_members_as_percent_of_their_mean_size": 11.4}}}, {"quantity": "the adiabatic ionisation energy, in eV", "methods_and_checks": ["Single points in PySCF, in a triple-zeta basis with diffuse functions (quadruple zeta for CCSD(T)), on ωB97X-D3(BJ) structures, with a shared spin–orbit shift and, unless the value is vertical, zero-point energy. A member may never have been made. Each ion has the lowest form that any start reached. Other isomers weren't searched for, and may lie lower. The check that follows covers only the members that are marked as within it. On 23 measured adiabatic ionisation energies of transition metals' compounds (small oxides, carbonyls, Cp compounds and three monofluorides), ωB97M-V is off by a mean of 0.22 eV (2.9%), which passes the limit of 5% that was set beforehand, as do its trends."], "members": [{"member": "MoHF3 (X = H)", "ωB97M-V": 9.56, "PBE0-D3(BJ)": 9.53, "r²SCAN-D4": 9.34, "B2GP-PLYP-D3(BJ)": 9.5, "CCSD(T)": 9.54}, {"member": "MoMeF3 (X = Me)", "ωB97M-V": 8.81, "PBE0-D3(BJ)": 8.73, "r²SCAN-D4": 8.52, "B2GP-PLYP-D3(BJ)": 8.74, "CCSD(T)": 8.81}, {"member": "MoF4 (X = F)", "ωB97M-V": 9.56, "PBE0-D3(BJ)": 9.48, "r²SCAN-D4": 9.19, "B2GP-PLYP-D3(BJ)": 9.46, "CCSD(T)": 9.53}, {"member": "MoF3Cl (X = Cl)", "ωB97M-V": 9.41, "PBE0-D3(BJ)": 9.29, "r²SCAN-D4": 9.03, "B2GP-PLYP-D3(BJ)": 9.23, "CCSD(T)": 9.32}, {"member": "MoF3(NH2) (X = NH2, amido)", "ωB97M-V": 8.23, "PBE0-D3(BJ)": 8.11, "r²SCAN-D4": 7.89, "B2GP-PLYP-D3(BJ)": 8.09, "CCSD(T)": 8.13}], "agreement": {"margin": 0.05, "all methods": {"on_each_member's_sign": {"agree": 5, "disagree": 0}, "on_each_pair's_order": {"agree": 9, "disagree": 0, "too_close_to_tell": 1}}, "PBE0-D3(BJ) against ωB97M-V": {"on_each_member's_sign": {"agree": 5, "disagree": 0}, "on_each_pair's_order": {"agree": 9, "disagree": 0, "too_close_to_tell": 1}, "mean_difference": -0.086, "mean_absolute_difference_as_percent_of_the_mean_size": 0.9, "mean_absolute_difference_in_changes_between_members_as_percent_of_their_mean_size": 6.5}, "r²SCAN-D4 against ωB97M-V": {"on_each_member's_sign": {"agree": 5, "disagree": 0}, "on_each_pair's_order": {"agree": 9, "disagree": 0, "too_close_to_tell": 1}, "mean_difference": -0.32, "mean_absolute_difference_as_percent_of_the_mean_size": 3.5, "mean_absolute_difference_in_changes_between_members_as_percent_of_their_mean_size": 11.7}, "B2GP-PLYP-D3(BJ) against ωB97M-V": {"on_each_member's_sign": {"agree": 5, "disagree": 0}, "on_each_pair's_order": {"agree": 9, "disagree": 0, "too_close_to_tell": 1}, "mean_difference": -0.11, "mean_absolute_difference_as_percent_of_the_mean_size": 1.2, "mean_absolute_difference_in_changes_between_members_as_percent_of_their_mean_size": 9.1}, "CCSD(T) against ωB97M-V": {"on_each_member's_sign": {"agree": 5, "disagree": 0}, "on_each_pair's_order": {"agree": 9, "disagree": 0, "too_close_to_tell": 1}, "mean_difference": -0.048, "mean_absolute_difference_as_percent_of_the_mean_size": 0.5, "mean_absolute_difference_in_changes_between_members_as_percent_of_their_mean_size": 7.9}}}, {"quantity": "the adiabatic electron affinity, in eV", "methods_and_checks": ["Single points in PySCF, in a triple-zeta basis with diffuse functions (quadruple zeta for CCSD(T)), on ωB97X-D3(BJ) structures, with a shared spin–orbit shift and, unless the value is vertical, zero-point energy. A member may never have been made. Each ion has the lowest form that any start reached. Other isomers weren't searched for, and may lie lower. The check that follows covers only the members that are marked as within it. On 36 measured adiabatic electron affinities of transition metals' compounds (mostly oxides and carbonyls, with only two halides), ωB97M-V is off by a mean of 0.20 eV (9.8%), which passes the limit of 12% that was set beforehand, as do its trends."], "members": [{"member": "MoHF3 (X = H)", "ωB97M-V": 1.49, "PBE0-D3(BJ)": 1.4, "r²SCAN-D4": 1.31, "B2GP-PLYP-D3(BJ)": 1.43, "CCSD(T)": 1.51}, {"member": "MoMeF3 (X = Me)", "ωB97M-V": 1.35, "PBE0-D3(BJ)": 1.24, "r²SCAN-D4": 1.15, "B2GP-PLYP-D3(BJ)": 1.29, "CCSD(T)": 1.38}, {"member": "MoF4 (X = F)", "ωB97M-V": 2.45, "PBE0-D3(BJ)": 2.32, "r²SCAN-D4": 2.22, "B2GP-PLYP-D3(BJ)": 2.4, "CCSD(T)": 2.54}, {"member": "MoF3Cl (X = Cl)", "ωB97M-V": 2.52, "PBE0-D3(BJ)": 2.37, "r²SCAN-D4": 2.24, "B2GP-PLYP-D3(BJ)": 2.43, "CCSD(T)": 2.57}, {"member": "MoF3(NH2) (X = NH2, amido)", "ωB97M-V": 1.6, "PBE0-D3(BJ)": 1.48, "r²SCAN-D4": 1.41, "B2GP-PLYP-D3(BJ)": 1.55, "CCSD(T)": 1.67}], "agreement": {"margin": 0.05, "all methods": {"on_each_member's_sign": {"agree": 5, "disagree": 0}, "on_each_pair's_order": {"agree": 9, "disagree": 0, "too_close_to_tell": 1}}, "PBE0-D3(BJ) against ωB97M-V": {"on_each_member's_sign": {"agree": 5, "disagree": 0}, "on_each_pair's_order": {"agree": 9, "disagree": 0, "too_close_to_tell": 1}, "mean_difference": -0.12, "mean_absolute_difference_as_percent_of_the_mean_size": 6.4, "mean_absolute_difference_in_changes_between_members_as_percent_of_their_mean_size": 4.2}, "r²SCAN-D4 against ωB97M-V": {"on_each_member's_sign": {"agree": 5, "disagree": 0}, "on_each_pair's_order": {"agree": 9, "disagree": 0, "too_close_to_tell": 1}, "mean_difference": -0.216, "mean_absolute_difference_as_percent_of_the_mean_size": 11.5, "mean_absolute_difference_in_changes_between_members_as_percent_of_their_mean_size": 7.3}, "B2GP-PLYP-D3(BJ) against ωB97M-V": {"on_each_member's_sign": {"agree": 5, "disagree": 0}, "on_each_pair's_order": {"agree": 9, "disagree": 0, "too_close_to_tell": 1}, "mean_difference": -0.062, "mean_absolute_difference_as_percent_of_the_mean_size": 3.3, "mean_absolute_difference_in_changes_between_members_as_percent_of_their_mean_size": 2.7}, "CCSD(T) against ωB97M-V": {"on_each_member's_sign": {"agree": 5, "disagree": 0}, "on_each_pair's_order": {"agree": 9, "disagree": 0, "too_close_to_tell": 1}, "mean_difference": 0.052, "mean_absolute_difference_as_percent_of_the_mean_size": 2.8, "mean_absolute_difference_in_changes_between_members_as_percent_of_their_mean_size": 5.5}}}, {"quantity": "the peak of the total cross section for ionisation by electrons, in Å²", "methods_and_checks": ["The binary-encounter-Bethe (BEB) model, on PySCF's Hartree–Fock orbitals with its threshold moved to DFT's ionisation energy, or on G₀W₀'s levels from ωB97X-D3(BJ). Both have core potentials beyond Ne. On 1 measured peak cross section of a transition metal's compound, BEB on Hartree–Fock's levels is off by 0.30 Å² (2.0%), but that is too few to judge."], "members": [{"member": "MoHF3 (X = H)", "BEB on Hartree–Fock's levels": 7.23, "BEB on G₀W₀'s levels": 8.6}, {"member": "MoMeF3 (X = Me)", "BEB on Hartree–Fock's levels": 9.65, "BEB on G₀W₀'s levels": 11.4}, {"member": "MoF4 (X = F)", "BEB on Hartree–Fock's levels": 7.47, "BEB on G₀W₀'s levels": 9.13}, {"member": "MoF3Cl (X = Cl)", "BEB on Hartree–Fock's levels": 9.33, "BEB on G₀W₀'s levels": 11.1}, {"member": "MoF3(NH2) (X = NH2, amido)", "BEB on Hartree–Fock's levels": 8.93, "BEB on G₀W₀'s levels": 11.0}], "agreement": {"BEB on G₀W₀'s levels against BEB on Hartree–Fock's levels": {"on_each_member's_sign": {"agree": 5, "disagree": 0}, "on_each_pair's_order": {"agree": 10, "disagree": 0}, "mean_difference": 1.72, "mean_absolute_difference_as_percent_of_the_mean_size": 20.2, "mean_absolute_difference_in_changes_between_members_as_percent_of_their_mean_size": 22.5}}}, {"quantity": "the mean static electronic polarisability, in Å³", "methods_and_checks": ["ωB97M-V without its VV10 term, in PySCF, with all electrons in x2c-TZVPPall and diffuse functions. The polarisability is the electronic part alone, from the dipole in small static fields. The check that follows covers only the members that are marked as within it. On 16 measured polarisabilities (of hydrides, halides, three metallocenes and OsO4), ωB97M-V is off by a mean of 0.31 Å³ (3.6%), which passes the limit of 6% that was set beforehand, as do its trends."], "members": [{"member": "MoHF3 (X = H)", "ωB97M-V": 5.77}, {"member": "MoMeF3 (X = Me)", "ωB97M-V": 7.79}, {"member": "MoF4 (X = F)", "ωB97M-V": 5.59}, {"member": "MoF3Cl (X = Cl)", "ωB97M-V": 7.88}, {"member": "MoF3(NH2) (X = NH2, amido)", "ωB97M-V": 7.17}]}]}